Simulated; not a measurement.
{"formula": "Ca2AlNbO6", "space_group": "P2_1/c", "property": "relaxed structure and ground state", "method": {"name": "PBE", "program": "dft", "in_general": "The crystal is relaxed with density functional theory in a plane-wave PAW code, using PBE, a GGA functional, with spin. DFT starts from a learned potential's guess (PET-MAD or PET-OMat) where that lies near the starting structure, and from the starting structure too where the guess goes far. A few collinear magnetic orders are tried wherever a moment survives, and the relaxation keeps the starting symmetry unless such an order lowers it. All this is at 0 K, for perfectly ordered crystals, without zero-point energy, spin–orbit coupling, a Hubbard U or long-range dispersion forces."}, "structure": {"cell": {"a": 5.398, "b": 5.474, "c": 9.369, "beta": 125.06}, "sites": [["Ca", "4e", 0.2408, 0.0377, 0.7489], ["Al", "2a", 0, 0, 0], ["Nb", "2d", 0.5, 0, 0.5], ["O", "4e", 0.1694, 0.2165, 0.4618], ["O", "4e", 0.2446, 0.7089, 0.461], ["O", "4e", 0.3194, 0.0174, 0.2455]], "relaxed_in": "PBE", "starting_structure": "a calculated one from the Open Quantum Materials Database", "before_relaxation": {"space_group": "P2_1/c", "cell": {"a": 5.363, "b": 5.446, "c": 9.312, "beta": 125.04}, "sites": [["Ca", "4e", 0.2407, 0.04, 0.7487], ["Al", "2a", 0, 0, 0], ["Nb", "2d", 0.5, 0, 0.5], ["O", "4e", 0.1633, 0.2154, 0.4607], ["O", "4e", 0.2447, 0.7045, 0.4599], ["O", "4e", 0.3197, 0.019, 0.2435]]}}, "values": {"volume_Å3_per_atom": 11.33, "density_g_per_cm3": 4.34, "formation_energy_eV_per_atom": -2.988, "band_gap_eV": 3.57, "least_direct_gap_eV": 3.62, "magnetic_order": "none"}, "notes_on_the_results": {"notes": ["Relaxed Ca₂AlNbO₆: space group P2_1/c, 20 atoms in the primitive cell, 11.33 Å³ per atom, 4.34 g/cm³", "Neighbours: Ca has 10 O (8 at 2.36 to 2.70 and 2 at 3.07 Å) [2 more O at 3.25 to 3.26 Å]. Al has 6 O (4 at 1.93 and 2 at 1.94 Å) [AlO₆ octahedron]. Nb has 6 O (2 at 1.99 and 4 at 2.00 Å) [NbO₆ octahedron]. O1 has 1 Al at 1.94 Å, 1 Nb at 2.00 Å (Al–O–Nb 156°) and 3 Ca (1 at 2.39, 1 at 2.61 and 1 at 2.67 Å). O2 has 1 Al at 1.93 Å, 1 Nb at 2.00 Å (Al–O–Nb 156°) and 3 Ca (1 at 2.39, 1 at 2.60 and 1 at 2.70 Å). O3 has 1 Al at 1.93 Å, 1 Nb at 1.99 Å (Al–O–Nb 156°) and 4 Ca (1 at 2.36, 1 at 2.48 and 2 at 3.07 Å). The shortest Ca–Al distance is 3.17 Å, Ca–Nb 3.18 Å, Ca–Ca 3.78 Å and Al–Nb 3.83 Å.", "Formation energy: −2.988 eV per atom, from fcc Ca (space group Fm-3m), fcc Al (space group Fm-3m), bcc Nb (space group Im-3m) and O₂ molecules.", "Magnetism: no moments survive from a start with parallel spins.", "Band gap (PBE): 3.57 eV, indirect, from a point near k = (0.4, 0.33, −0.4) to Γ. The least direct gap is 3.62 eV, at Γ. Here k is in the reciprocal axes of the conventional cell."]}, "run_times": {"this_calculation": ["PBE single point, 2 runs (20 atoms): 22 s (36 k-points, spin-polarised) and 23 s (200 k-points) on 4 vCPUs (Intel Xeon).", "PBE relaxation (20 atoms, 36 k-points, 6 steps): 20 s on 4 vCPUs (AMD EPYC).", "PBE single point with band energies (20 atoms, 36 k-points, bands at 97 k-points): 5 s on 16 vCPUs (AMD EPYC).", "PBE single point with band energies (20 atoms, 36 k-points, bands at 26 k-points): 7 s on 4 vCPUs (AMD EPYC).", "Together these used 6.1 vCPU-minutes."]}}